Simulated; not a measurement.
{"material": "amorphous SiO₂/largely crystalline HfO₂ with an oxide layer of 75% Sc and 25% In", "family": "dipole layers between amorphous silica and largely crystalline hafnia", "design": {"dopant": "Sc", "codopant": "In", "share": 25}, "added_cations_1e14_per_cm2": {"In": 1.81, "Sc": 5.44}, "method": "Learned potentials made this structure. NEP89 quenched the two films, and PET-MAD relaxed them, and then, with every mass set to 25 u, melted the middle of the stack at 5000 K, held it at 3200 K for 4.5 ps, cooled it to 1400 K in 9 ps and then to 100 K, and relaxed it. r²SCAN at 500 eV (PAW, Γ point, dipole correction) then relaxed it for up to 12 steps, towards 0.12 eV/Å. Atoms tagged 0 stayed where the potentials put them, and those tagged 2 moved as one body. The undoped stacks' and crystalline oxides' values were calculated beforehand in the DFT code, with the same PAW files. A threshold shift is the vacuum step of a blank, which is the same stack with a layer of HfO₂, less this stack's.", "check_against_measurements": "This method missed its check: for six elements, differences between mean shifts were 0.32 V off, where 0.25 was allowed and predicting no change gives 0.44. That supports a large change's direction, and not its size. The other quantities are unchecked. No measured shift was compared for In. Measured with Sc alone, in other stacks: −0.05 V for a whole film of its oxide, with fixed charge taken out (Adachi et al., ECS Transactions 11(4), 157, 2007).", "limits": "There is no silicon channel, gate metal or fixed charge, and the layer was put at the interface by hand. The potentials have no explicit long-range electrostatics. PET-MAD's energies favour large dipoles more than r²SCAN's do, so it probably exaggerates differences between layers. The slab's free faces can set its gap. The melt's height is fixed by an assumed volume for each oxide, which the added thickness mostly repeats.", "note": "This is one small glass. Its step scatters from glass to glass by 0.6 to 1.2 V, depending on the layer, so only the mean of many is a prediction. A state's shares are as the DFT code divides it among the atoms, and another division would give other shares.", "zero_of_the_shifts": "The blank only adds HfO₂ to HfO₂, which should shift nothing, yet its vacuum step lies 0.26 ± 0.05 V from that of the stack with no layer, for an unknown cause. So the zero of these shifts is unsure by about that much, and those from the blank were mostly more negative than the measured ones. This layer's mean shift is negative from the blank and positive from the stack with no layer, so the calculation doesn't show which way it moves a threshold.", "threshold_shift_of_all_cells_V": {"mean": -0.006, "standard_error": 0.071, "cells": 124, "mean_from_the_stack_with_no_layer": 0.261}, "r2SCAN": {"vacuum_step_hafnia_less_silica_eV": -2.048, "slab_gap_eV": 4.07, "highest_filled_state_shares": {"O": 0.94, "Si": 0.02, "Hf": 0.0, "In": 0.0, "Sc": 0.03}, "lowest_empty_state_shares": {"O": 0.51, "Si": 0.01, "Hf": 0.07, "In": 0.32, "Sc": 0.09}, "threshold_shift_V": 1.032, "largest_force_left_eV_per_angstrom": 0.113, "dopants": {"In": {"effective_coordination_number": 4.35, "oxygen_bond_angstrom": 2.078, "share_of_its_oxygens_on_Si": 0.38, "share_of_its_oxygens_on_Hf": 0.5}, "Sc": {"effective_coordination_number": 5.05, "oxygen_bond_angstrom": 2.072, "share_of_its_oxygens_on_Si": 0.35, "share_of_its_oxygens_on_Hf": 0.62}}, "Si_O_Si_bridges": 43, "oxygens_on_one_Si": 10, "O_O_bonds": 0}, "structure_from_the_learned_potentials": {"cell_angstrom": [10.5, 10.5, 29.0], "elements": "O Si O O O Si Si Si Si O O Si O O O O Si O O O O O O Si O Si O O O O O Si O O O O Si O O Si O O Si O Si Si O O O Si Si Si Si O Si Si O Si O O O Si Si O O O O O O O O O O Hf O O O Hf Hf Hf O O O Hf O O O O Hf Hf Hf Hf O Hf Hf O O O O O Hf Hf O O O Hf Hf Hf O O O O O O O Hf O O O O O O O Hf O O Hf Hf Hf O O Hf O O O O Hf O O O O O O Hf In O Sc O O Sc Sc O Sc Sc O O O O O In O O Sc O", "tags": "10011101111111000001100011010111011110101011100001010001110100000111000122221112212121111111212211222121222122221112111221121212211122112211221211111111111111111111", "positions_angstrom": [[7.11, 9.719, 11.42], [4.524, 10.298, 5.944], [1.972, 4.996, 6.49], [3.038, 0.109, 9.503], [1.154, 4.461, 10.366], [5.544, 9.756, 14.388], [3.104, 3.962, 7.06], [1.249, 8.426, 14.675], [5.501, 9.842, 11.442], [1.026, 8.546, 10.415], [9.843, 5.443, 12.322], [0.959, 9.44, 11.788], [4.605, 0.731, 11.436], [7.457, 2.888, 10.516], [4.598, 0.019, 7.582], [3.506, 0.895, 5.28], [0.924, 6.164, 6.955], [7.426, 4.479, 6.337], [9.435, 8.549, 8.654], [4.043, 3.019, 13.254], [7.82, 7.138, 12.591], [1.912, 10.171, 6.885], [0.801, 6.593, 8.524], [9.848, 1.529, 6.288], [0.042, 7.131, 17.861], [8.597, 6.215, 11.56], [3.828, 8.836, 5.72], [8.263, 1.196, 12.381], [4.62, 3.964, 6.393], [5.295, 6.645, 19.595], [3.561, 4.819, 11.302], [0.006, 7.647, 9.487], [3.237, 8.404, 8.238], [4.335, 9.5, 15.398], [1.575, 4.124, 12.906], [3.634, 5.475, 13.973], [3.078, 0.99, 10.831], [7.57, 10.186, 7.537], [7.359, 3.469, 13.155], [2.565, 8.672, 6.764], [9.846, 9.68, 12.054], [9.697, 3.078, 6.694], [8.211, 2.766, 11.985], [5.132, 9.243, 12.908], [3.227, 4.365, 12.878], [2.15, 1.126, 6.163], [9.974, 0.565, 7.601], [9.91, 5.659, 6.571], [6.497, 2.114, 6.924], [2.752, 4.124, 10.065], [7.138, 0.727, 6.353], [8.547, 10.448, 11.42], [8.919, 4.444, 7.043], [8.658, 4.427, 8.661], [4.135, 9.626, 8.866], [7.354, 4.238, 9.612], [5.111, 9.093, 10.036], [0.375, 4.277, 11.816], [6.092, 4.233, 8.539], [1.54, 8.633, 13.086], [2.488, 2.455, 7.059], [8.942, 10.105, 8.419], [6.124, 3.7, 6.996], [1.508, 7.546, 6.281], [8.492, 1.073, 5.508], [7.44, 5.392, 10.747], [8.854, 0.295, 9.876], [9.454, 6.934, 10.426], [3.309, 4.565, 8.525], [6.03, 0.002, 5.408], [0.724, 1.404, 5.431], [2.871, 2.516, 10.37], [3.559, 2.739, 21.902], [5.309, 3.856, 22.183], [0.062, 5.266, 21.701], [5.302, 5.227, 23.652], [2.033, 7.328, 15.6], [6.967, 0.266, 19.61], [7.128, 5.614, 19.634], [7.062, 1.273, 23.292], [7.06, 0.016, 21.71], [8.672, 9.359, 19.943], [1.808, 10.476, 23.664], [5.321, 2.919, 18.259], [7.056, 7.99, 21.893], [7.202, 7.021, 17.987], [0.387, 9.774, 18.174], [3.427, 9.42, 17.99], [1.789, 8.177, 18.517], [3.695, 0.314, 19.576], [10.487, 5.525, 19.583], [1.678, 3.28, 17.701], [3.547, 5.267, 21.701], [8.748, 2.782, 18.251], [8.812, 3.854, 22.186], [8.806, 5.229, 23.653], [2.066, 1.476, 19.654], [5.284, 4.156, 19.997], [8.814, 10.477, 23.662], [5.309, 10.477, 23.666], [5.306, 9.107, 22.193], [3.488, 5.464, 19.57], [3.556, 0.015, 21.709], [5.29, 9.375, 20.009], [0.061, 2.74, 21.904], [3.552, 6.518, 23.286], [1.81, 3.857, 22.189], [0.304, 0.552, 19.718], [0.061, 0.017, 21.705], [0.055, 7.991, 21.896], [5.313, 2.42, 23.712], [1.802, 7.67, 23.716], [8.83, 4.118, 20.038], [1.699, 6.707, 19.89], [6.962, 1.636, 17.945], [3.56, 1.27, 23.292], [7.134, 4.251, 18.098], [8.856, 6.703, 19.799], [3.335, 6.879, 18.021], [1.812, 2.419, 23.72], [5.307, 7.667, 23.714], [8.578, 5.978, 15.636], [5.997, 0.838, 14.668], [7.054, 6.52, 23.282], [10.235, 4.42, 17.823], [7.052, 5.266, 21.697], [5.255, 7.942, 18.044], [8.807, 9.108, 22.189], [0.061, 1.268, 23.293], [3.62, 4.124, 18.001], [1.709, 4.739, 16.285], [8.756, 8.334, 18.242], [7.063, 2.741, 21.899], [8.802, 7.67, 23.713], [8.772, 1.379, 19.734], [1.718, 4.188, 19.812], [1.805, 9.108, 22.19], [3.555, 7.99, 21.902], [1.88, 9.419, 20.121], [5.338, 1.513, 19.892], [1.806, 5.228, 23.663], [8.81, 2.42, 23.719], [5.637, 3.612, 16.007], [0.055, 6.522, 23.286], [8.317, 7.699, 14.423], [8.887, 1.73, 16.336], [5.759, 2.799, 14.141], [9.813, 3.054, 11.748], [0.109, 1.951, 18.211], [3.147, 0.232, 16.34], [3.404, 5.876, 15.851], [10.307, 7.684, 14.807], [0.028, 0.554, 16.532], [0.13, 5.996, 16.133], [1.366, 9.853, 15.452], [1.778, 1.761, 16.38], [6.925, 9.086, 14.95], [1.838, 0.331, 11.704], [4.09, 1.402, 17.712], [6.776, 5.336, 16.275], [5.242, 6.725, 16.362], [6.778, 9.531, 17.925], [7.44, 0.292, 16.295], [8.988, 9.527, 16.56]]}, "structure_after_r2SCAN": {"cell_angstrom": [10.5, 10.5, 29.0], "elements": "O Si O O O Si Si Si Si O O Si O O O O Si O O O O O O Si O Si O O O O O Si O O O O Si O O Si O O Si O Si Si O O O Si Si Si Si O Si Si O Si O O O Si Si O O O O O O O O O O Hf O O O Hf Hf Hf O O O Hf O O O O Hf Hf Hf Hf O Hf Hf O O O O O Hf Hf O O O Hf Hf Hf O O O O O O O Hf O O O O O O O Hf O O Hf Hf Hf O O Hf O O O O Hf O O O O O O Hf In O Sc O O Sc Sc O Sc Sc O O O O O In O O Sc O", "tags": "10011101111111000001100011010111011110101011100001010001110100000111000122221112212121111111212211222121222122221112111221121212211122112211221211111111111111111111", "positions_angstrom": [[7.19, 9.588, 11.458], [4.524, 10.298, 5.944], [1.972, 4.996, 6.49], [3.082, 0.078, 9.58], [1.087, 4.277, 10.271], [5.187, 9.477, 14.14], [3.104, 3.962, 7.06], [1.154, 8.237, 14.465], [5.589, 9.752, 11.332], [1.064, 8.676, 10.306], [9.691, 5.242, 12.177], [1.041, 9.465, 11.735], [4.768, 0.711, 11.415], [7.452, 2.975, 10.536], [4.598, 0.019, 7.582], [3.506, 0.895, 5.28], [0.924, 6.164, 6.955], [7.426, 4.479, 6.337], [9.435, 8.549, 8.654], [3.877, 2.937, 13.048], [7.801, 7.112, 12.583], [1.912, 10.171, 6.885], [0.801, 6.593, 8.524], [9.848, 1.529, 6.288], [-0.206, 6.955, 17.477], [8.576, 6.247, 11.513], [3.828, 8.836, 5.72], [8.108, 1.152, 12.36], [4.62, 3.964, 6.393], [5.115, 6.481, 19.295], [3.44, 4.862, 11.24], [0.041, 7.69, 9.478], [3.237, 8.404, 8.238], [3.832, 9.286, 14.932], [1.474, 4.099, 12.831], [3.556, 5.405, 13.882], [3.199, 0.994, 10.881], [7.57, 10.186, 7.537], [7.29, 3.421, 13.15], [2.565, 8.672, 6.764], [9.944, 9.8, 12.06], [9.697, 3.078, 6.694], [8.182, 2.735, 11.99], [5.0, 8.984, 12.619], [3.112, 4.34, 12.777], [2.15, 1.126, 6.163], [9.974, 0.565, 7.601], [9.91, 5.659, 6.571], [6.497, 2.114, 6.924], [2.719, 4.079, 10.016], [7.138, 0.727, 6.353], [8.574, 10.428, 11.42], [8.919, 4.444, 7.043], [8.658, 4.427, 8.661], [4.135, 9.626, 8.866], [7.344, 4.296, 9.595], [5.25, 9.104, 9.889], [0.298, 4.138, 11.715], [6.092, 4.233, 8.539], [1.592, 8.48, 12.916], [2.488, 2.455, 7.059], [8.942, 10.105, 8.419], [6.124, 3.7, 6.996], [1.508, 7.546, 6.281], [8.492, 1.073, 5.508], [7.406, 5.544, 10.612], [8.828, 0.299, 9.876], [9.582, 7.042, 10.556], [3.309, 4.565, 8.525], [6.03, 0.002, 5.408], [0.724, 1.404, 5.431], [2.982, 2.493, 10.344], [3.31, 2.575, 21.484], [5.06, 3.692, 21.765], [-0.187, 5.102, 21.283], [5.053, 5.063, 23.234], [1.86, 7.27, 15.593], [6.707, 0.163, 19.225], [6.938, 5.465, 19.225], [6.812, 1.109, 22.875], [6.81, -0.148, 21.293], [8.474, 9.231, 19.583], [1.558, 10.313, 23.247], [5.066, 2.81, 17.838], [6.807, 7.826, 21.476], [7.001, 6.94, 17.706], [-0.006, 9.59, 17.758], [3.115, 9.407, 17.543], [1.557, 8.036, 18.008], [3.385, 0.187, 19.162], [10.282, 5.371, 19.167], [1.47, 3.092, 17.32], [3.298, 5.103, 21.283], [8.499, 2.644, 17.844], [8.563, 3.691, 21.768], [8.556, 5.066, 23.235], [1.758, 1.321, 19.284], [5.04, 3.985, 19.583], [8.565, 10.313, 23.245], [5.06, 10.314, 23.248], [5.057, 8.944, 21.775], [3.28, 5.361, 19.194], [3.307, -0.149, 21.291], [5.023, 9.211, 19.571], [-0.188, 2.576, 21.486], [3.303, 6.354, 22.869], [1.56, 3.693, 21.772], [-0.003, 0.369, 19.302], [-0.189, -0.147, 21.287], [-0.194, 7.827, 21.479], [5.064, 2.256, 23.294], [1.552, 7.506, 23.298], [8.579, 3.965, 19.627], [1.468, 6.557, 19.415], [6.686, 1.515, 17.56], [3.311, 1.106, 22.875], [6.914, 4.144, 17.658], [8.671, 6.564, 19.427], [3.22, 6.851, 17.748], [1.562, 2.256, 23.302], [5.058, 7.503, 23.297], [8.369, 5.889, 15.399], [5.648, 0.575, 14.431], [6.805, 6.356, 22.864], [10.006, 4.235, 17.439], [6.802, 5.102, 21.279], [5.123, 7.796, 17.759], [8.558, 8.944, 21.771], [-0.188, 1.105, 22.875], [3.418, 4.143, 17.54], [1.476, 4.563, 15.936], [8.588, 8.184, 17.902], [6.814, 2.577, 21.481], [8.553, 7.506, 23.296], [8.508, 1.246, 19.33], [1.513, 4.028, 19.417], [1.556, 8.944, 21.772], [3.305, 7.827, 21.484], [1.601, 9.247, 19.672], [5.053, 1.346, 19.462], [1.556, 5.064, 23.245], [8.561, 2.256, 23.302], [5.442, 3.339, 15.654], [-0.194, 6.358, 22.868], [8.222, 7.79, 14.402], [8.591, 1.542, 15.954], [5.598, 2.534, 13.817], [9.81, 2.849, 11.773], [-0.146, 1.782, 17.799], [2.867, 0.18, 15.902], [3.21, 5.718, 15.758], [10.262, 7.397, 14.404], [-0.243, 0.434, 16.099], [-0.113, 5.778, 15.764], [1.097, 9.698, 15.172], [1.444, 1.647, 15.912], [6.462, 8.798, 14.864], [1.981, 0.327, 11.789], [3.675, 1.432, 17.329], [6.56, 5.095, 15.734], [5.083, 6.47, 16.137], [6.638, 9.424, 17.586], [7.137, 0.115, 15.934], [8.724, 9.257, 15.989]]}, "run_times": ["melt and quench of 2 cells with the learned potential PET-MAD, 64 runs (164 atoms): 2,433 to 5,319 s each on 4 vCPUs (AMD EPYC, Intel Xeon).", "r²SCAN relaxation, 126 runs (164 atoms): 102 to 1,076 s each on 16 vCPUs (AMD EPYC, Intel Xeon).", "HSE06 single point, 4 runs (164 atoms): 652 to 1,494 s each on 16 vCPUs (AMD EPYC, Intel Xeon)."]}